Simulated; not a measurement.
{"formula": "K3Ir2O6", "space_group": "R-3", "property": "a calculation that gave no result", "of": {"calculation": "the electrons' response", "settings": {"functional": "hse06"}}, "method": {"name": "the electrons' response in HSE06, for the crystal as relaxed in r²SCAN", "program": "dft"}, "notes": ["The remaining notes are on the crystal's structure and ground state.", "With spin–orbit coupling a gap in r²SCAN is usually too narrow, so it needn't be nearer the real one than the gap without.", "The magnetic orders were compared without spin–orbit coupling, which is strong on Ir, and can change which is lowest.", "r²SCAN can choose the wrong magnetic order, or give one to a crystal that really has none."], "caution": "The crystal's structure or ground state is in some doubt; see the notes after the results.", "structure": {"cell": {"a": 10.828, "c": 10.572}, "sites": [["K", "18f", 0.0269, 0.3957, 0.3474], ["Ir", "3a", 0, 0, 0], ["Ir", "3b", 0, 0, 0.5], ["Ir", "6c", 0, 0, 0.2424], ["O", "18f", 0.0199, 0.1444, 0.3714], ["O", "18f", 0.0277, 0.1537, 0.8803]], "relaxed_in": "r²SCAN", "starting_structure": "a measured one from the Crystallography Open Database"}, "ground_state": {"method": "r²SCAN", "program": "dft", "energy_above_hull_meV_per_atom": 0, "magnetic_order": "ferrimagnetic"}, "notes_on_the_results": {"notes": ["The electrons, or their response, did not reach self-consistency.", "The remaining notes are on the crystal's structure and ground state.", "Without a U, the gap in r²SCAN of a compound with moments on an open d shell can be several times too narrow.", "Spin–orbit coupling takes the ground state's largest spin moment from 0.52 to 0.14 μB."]}, "run_times": {"this_calculation": ["HSE06 single point (22 atoms, 3×3×3 k-mesh, spin-polarised): 68 s on 16 vCPUs (Intel Xeon).", "HSE06 DFPT permittivity and Born charges with their ground state, stopped by an error, 2 runs (22 atoms, 3×3×3 k-mesh, spin-polarised): 7.2 to 8.3 min each on 32 vCPUs (Intel Xeon).", "Together these used 8.6 vCPU-hours."]}}